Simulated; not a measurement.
{"formula": "Gd3IrGa2AlGe2", "space_group": "Amm2", "property": "Mössbauer parameters", "of": {"nucleus": "193Ir"}, "method": {"name": "r²SCAN", "program": "dft", "known_error": "These runs use the DFT code's usual PAW data, as the ground state did."}, "notes": ["The hyperfine field rests on the calculated magnetic order, leaves out its orbital and dipolar parts, which can be as large, and isn't given as a value. It has hardly been tested at this nucleus, and may be several times off.", "Spin–orbit coupling is left out, which can move the gradients at and beside Gd and Ir. In our tests it moved some heavy elements' by next to nothing, and Bi's in Bi₂Se₃ by over half.", "The gradients are those of the magnetic state, whose order, uneven filling of the orbitals or slight distortion can give a site a gradient or an asymmetry that the structure's symmetry forbids.", "The remaining notes are on the crystal's structure and ground state.", "r²SCAN can choose the wrong magnetic order in a metal."], "caution": "The crystal's structure or ground state is in some doubt; see the notes after the results.", "values": {"sites": {"Ir": {"isomer_shift_mm_per_s": 0.57, "quadrupole_splitting_mm_per_s": -1.19, "Vzz_1e21_V_per_m2": -7.72, "asymmetry": 0.0, "Vzz_axis": "along c (towards a neighbouring Gd)", "contact_hyperfine_field_T": null}}}, "structure": {"cell": {"a": 4.241, "b": 12.186, "c": 6.977}, "sites": [["Gd", "2a", 0, 0, 0], ["Gd", "4d", 0, 0.2073, 0.3855], ["Ir", "2a", 0, 0, 0.583], ["Ga", "4e", 0.5, 0.115, 0.7024], ["Al", "2b", 0.5, 0, 0.3653], ["Ge", "4e", 0.5, 0.1646, 0.0923]], "relaxed_in": "r²SCAN", "starting_structure": "a calculated one from the Open Quantum Materials Database"}, "ground_state": {"method": "r²SCAN", "program": "dft", "energy_above_hull_meV_per_atom": 9, "magnetic_order": "antiferromagnetic", "kind_of_order_is_decided_in_this_method": false}, "notes_on_the_results": {"notes": ["The parameters are for atoms at rest. Velocities are for the γ ray of 73 keV. The splitting has the sign of eQVzz, for the ground level's tabulated quadrupole moment Q of +751 mb (Stone, IAEA, INDC(NDS)-0833, 2021).", "At Ir the calculation gives a contact hyperfine field of size 3.1 T.", "By Löwdin's projections in the DFT code, Ir's d orbitals hold 8.02 electrons, and dxy + dx²−y² − (dxz + dyz)/2 − dz² is −0.11, with z along the axis of Vzz. These counts move charge from anions to cations, so they compare only between sites with like neighbours, and to about 0.03 electron. A positive imbalance makes Vzz more positive, but uneven p orbitals, which aren't counted, often outweigh it.", "The isomer shift is against Ir metal, from the density at the nucleus by a straight line that is fitted to the measured shifts of 7 sites. So few sites make the known error itself unsure, and five of them are complex ions, which we calculated in salts of our own choice.", "The remaining notes are on the crystal's structure and ground state.", "The magnetic order is undecided, since the lowest states are too close to rank with confidence."]}, "run_times": {"this_property": ["r²SCAN single point with electric field gradients (18 atoms, 576 k-points, spin-polarised): 5.2 min on 16 vCPUs (Intel Xeon).", "r²SCAN single point with electric field gradients on a coarser k-mesh as a check (18 atoms, 240 k-points, spin-polarised): 53 s on 16 vCPUs (Intel Xeon).", "r²SCAN single point (18 atoms, 240 k-points, spin-polarised): 65 s on 16 vCPUs (Intel Xeon).", "Together these used 1.9 vCPU-hours."]}}